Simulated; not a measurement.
{"formula": "AuZn3", "space_group": "Pmmn", "property": "plasma frequency and Fermi velocity", "method": {"name": "r²SCAN", "program": "The DFT code and BoltzTraP2 26.3.1", "known_error": "In our tests on 28 metals, its plasma frequencies missed the measured ones by 13% in the median and were mostly too high, most of all in the magnets Fe and FeSn, at 1.7 and 2.6 times the measured."}, "notes": ["BoltzTraP2 interpolated the bands from 1969 irreducible k-points. The sums over the Fermi surface are at 300 K, without spin–orbit coupling. The plasma frequency is Drude's, unscreened. All electrons are taken to have one mean free path λ, which isn't calculated. Correlations that make electrons heavier are left out."], "caution": "The crystal's structure or ground state is in some doubt; see the notes after the results.", "structure": {"origin_choice": 2, "cell": {"a": 4.417, "b": 5.578, "c": 4.805}, "sites": [["Au", "2a", 0.25, 0.25, 0.1686], ["Zn", "2b", 0.25, 0.75, 0.1637], ["Zn", "4e", 0.25, 0.0028, 0.6651]], "relaxed_in": "r²SCAN", "starting_structure": "a calculated one from the Open Quantum Materials Database"}, "values": {"plasma_frequency_eV": 7.97, "rms_fermi_velocity_1e5_m_per_s": 12.8, "resistivity_times_mean_free_path_1e-16_ohm_m2": 10.4, "lowest_plasma_frequency_eV": 7.47, "highest_plasma_frequency_eV": 8.53, "resistivity_times_mean_free_path_along_best_axis_1e-16_ohm_m2": 9.76, "resistivity_times_mean_free_path_along_worst_axis_1e-16_ohm_m2": 10.8}, "ground_state": {"method": "r²SCAN", "program": "dft", "energy_above_hull_meV_per_atom": 12, "magnetic_order": "none"}, "notes_on_the_results": {"notes": ["The plasma frequency is 8.53 eV along a, 7.87 along b and 7.47 along c, with a root mean square of 7.97. On their own k-mesh, these sums have 0.22 states per eV and atom at the Fermi level.", "The resistivity times λ is 9.76 × 10⁻¹⁶ Ω m² along a, 10.8 along b and 10.8 along c, with a harmonic mean of 10.4.", "The remaining notes are on the crystal's structure and ground state.", "The crystal lies 12 meV per atom above another structure of this formula, a measured one (COD 1510324) in space group Pm-3n."]}, "run_times": {"this_property": ["r²SCAN single point with band energies (8 atoms, 360 k-points, bands at 112 k-points): 17 s on 4 vCPUs (AMD EPYC).", "r²SCAN single point with band energies, 7 runs (8 atoms, 360 k-points): from 7 s (bands at 300 k-points) to 18 s (bands at 985 k-points) on 16 vCPUs (AMD EPYC), summing to 87 s.", "BoltzTraP2, band interpolation and Boltzmann transport, 4 runs (8 atoms, 4 bands): from 10 s (300 irreducible k-points) to 28 s (1,969 irreducible k-points) on 4 vCPUs (AMD EPYC), summing to 59 s.", "Together these used 28 vCPU-minutes."]}}